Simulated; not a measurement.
{"formula": "NaPuSn2Cl8", "space_group": "P-1", "property": "Mössbauer parameters", "of": {"nucleus": "119Sn"}, "method": {"name": "r²SCAN", "program": "dft", "known_error": "In our tests its isomer shifts missed 27 measured ones by 0.12 mm/s on average, and its splittings were typically a quarter off, and too large for tin(II)."}, "notes": ["The parameters are for atoms at rest. Velocities are for the γ ray of 23.87 keV. They are calculated without the U, on the structure and in the magnetic order that r²SCAN+U gave. The splitting has the sign of eQVzz, for the excited level's tabulated quadrupole moment Q of −132 mb (Stone, IAEA, INDC(NDS)-0833, 2021).", "The hyperfine field rests on the calculated magnetic order, leaves out its orbital and dipolar parts, and isn't given as a value. At Sb in Pd₂MnSb it was 15% too large (Phys. Rev. C 13, OSTI 7362589).", "The isomer shift is against CaSnO₃ or SnO₂, from the density at the nucleus by a straight line that is fitted to the measured shifts of 27 sites. How well it ranks similar crystals hasn't been tested.", "Spin–orbit coupling is left out, which can move the gradients at and beside Pu and Sn. In our tests it moved some heavy elements' by next to nothing, and Bi's in Bi₂Se₃ by over half.", "The gradients are those of the magnetic state, whose order, uneven filling of the orbitals or slight distortion can give a site a gradient or an asymmetry that the structure's symmetry forbids.", "The remaining notes are on the crystal's structure and ground state.", "With spin–orbit coupling a gap in r²SCAN+U is usually too narrow, so it needn't be nearer the real one than the gap without.", "r²SCAN+U can choose the wrong magnetic order, or give one to a crystal that really has none."], "caution": "The crystal's structure or ground state is in some doubt; see the notes after the results.", "structure": {"cell": {"a": 6.199, "b": 6.629, "c": 8.766, "alpha": 89.89, "beta": 89, "gamma": 89.63}, "sites": [["Na", "1a", 0, 0, 0], ["Pu", "1b", 0, 0, 0.5], ["Sn", "2i", 0.486, 0.502, 0.7613], ["Cl", "2i", 0.2048, 0.815, 0.2554], ["Cl", "2i", 0.2558, 0.8791, 0.7376], ["Cl", "2i", 0.2494, 0.3339, 0.4587], ["Cl", "2i", 0.2747, 0.3349, 0.0392]], "relaxed_in": "r²SCAN+U (U = 1 eV on Pu)", "starting_structure": "a calculated one from the Alexandria database"}, "values": {"sites": {"Sn": {"isomer_shift_mm_per_s": 4.13, "quadrupole_splitting_mm_per_s": 0.89, "Vzz_1e21_V_per_m2": -10.7, "asymmetry": 0.14, "Vzz_axis": "towards a neighbouring Cl", "contact_hyperfine_field_T": null}}}, "ground_state": {"method": "r²SCAN+U", "program": "dft", "energy_above_hull_meV_per_atom": 41, "magnetic_order": "ferromagnetic", "kind_of_order_is_decided_in_this_method": false}, "notes_on_the_results": {"notes": ["At Sn the calculation gives a contact hyperfine field of −3.9 T, counted as positive along the crystal's net spin moment.", "By Löwdin's projections, Sn's valence shell holds 1.92 s and 1.31 p electrons, of which the p orbital along the axis of Vzz holds 0.48 electrons, and the two across it 0.41 each on average. These counts move charge from anions to cations, so they compare only between sites with like neighbours, and to about 0.03 electron. In our tests an imbalance of under 0.2 electron followed the gradient poorly. In a few test crystals an s electron was worth about +3.6 mm/s of shift, and a p electron −0.4.", "The remaining notes are on the crystal's structure and ground state.", "The ground state's moments on plutonium are the spins alone, without the orbital moments that spin–orbit coupling brings. The real moments on plutonium, and their order, may be quite different, or they may vanish.", "The magnetic order is undecided, since the lowest states are too close to rank with confidence.", "The gap depends on the order: in r²SCAN+U and on the same k-points, another state, with opposed spins and no net moment, has a gap that is 0.08 eV wider.", "The electrons with a U may settle in several states, and this is the lowest that a search found in this cell."]}, "run_times": {"this_property": ["r²SCAN single point (12 atoms, 24 k-points, spin-polarised): 41 s on 4 vCPUs (Intel Xeon).", "r²SCAN single point, 2 runs (12 atoms, 108 k-points, spin-polarised): 21 to 77 s each on 16 vCPUs.", "r²SCAN single point with electric field gradients (12 atoms, 108 k-points, spin-polarised): 19 s on 16 vCPUs (AMD EPYC).", "Together these used 34 vCPU-minutes."]}}